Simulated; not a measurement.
{"formula": "TlScSnCl6", "space_group": "P312", "property": "band gap", "method": {"name": "HSE06, without phonons or spin–orbit coupling, but for the values that name the coupling", "program": "dft", "known_error": "In our tests on 150 semiconductors to which it gave 1 to 4 eV, HSE06 missed the measured gap by 0.3 eV on average, and was up to about 1 eV too narrow in ionic ones."}, "notes": ["HSE06's band edges were sought on its k-mesh, at points where the ground state's bands lie at or near their edges, and where its own levels pointed to a narrower gap. So a place that symmetry doesn't fix is usually taken from those bands, and is only rough.", "The change that spin–orbit coupling makes to the gap is from HSE06 made self-consistent with it.", "In our tests on five halides of Tl or Pb, HSE06's gap with the coupling was 0.4 to 1.0 eV narrower than the measured one.", "Coordinates of k are in the reciprocal axes of the conventional cell."], "values": {"band_gap_eV": 4.0, "gap_type": "indirect", "valence_top_at": "Γ", "conduction_bottom_at": "near k = (0.18, 0.18, 0.47)", "least_direct_gap_eV": 4.15, "least_direct_gap_at": "near k = (0, 0, 0.11)", "band_gap_with_spin_orbit_eV": 3.91, "least_direct_gap_with_spin_orbit_eV": 4.05}, "structure": {"cell": {"a": 7.027, "c": 6.415}, "sites": [["Tl", "1a", 0, 0, 0], ["Sc", "1d", "1/3", "2/3", 0.5], ["Sn", "1f", "2/3", "1/3", 0.5], ["Cl", "6l", 0.0346, 0.3887, 0.2731]], "relaxed_in": "r²SCAN+rVV10", "starting_structure": "a calculated one from the Alexandria database"}, "ground_state": {"method": "r²SCAN+rVV10", "program": "dft", "energy_above_hull_meV_per_atom": 43, "band_gap_eV": 3.14, "band_gap_with_spin_orbit_eV": 3.07, "magnetic_order": "none"}, "run_times": {"this_property": ["HSE06 single point with band energies, 2 runs (9 atoms, 3×3×3 k-mesh): 14 s (bands at 2 k-points) and 35 s (bands at 10 k-points) on 16 vCPUs.", "HSE06+SOC single point with band energies (9 atoms, 3×3×3 k-mesh, bands at 2 k-points): 3.7 min on 16 vCPUs (Intel Xeon).", "Together these used 72 vCPU-minutes."]}}